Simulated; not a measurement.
{"formula": "Y(SeO3)F", "space_group": "P2_1/m", "property": "point defect", "of": {"defect": "interstitial Y"}, "method": {"name": "r²SCAN supercell at one k-point, searched from several starting structures in PBEsol, corrected for its size, and set against HSE06's band edges", "program": "VASP 6.6.1, with our DFT code for the band edges and the permittivity, and pydefect 0.10.1 for the correction", "known_error": "This sort of defect wasn't checked systematically, but donors' levels deeper than 0.1 eV were 0.4 eV from measured ones on average, and anion vacancies' 0.6 eV; formation energies were 0.5 eV off for Schottky and Frenkel pairs, nearly all in halides, and a like calculation of neutral oxygen vacancies was 0.8 eV off."}, "notes": ["Charges from +3 to +1 were calculated, in a supercell of 48 atoms whose images lie 9.6 Å apart. There, at one mean-value k-point, away from Γ, VASP relaxed six defect structures with PBEsol, and then, with r²SCAN, the best at each charge that the defect held. A relaxation stops, often at its first step in the second functional, once it is predicted to gain under 4 meV more in the first or 8 meV in the second, and that gain is counted. One that runs out of steps may have up to 50 meV left. The size correction (after Kumagai and Oba) uses a static permittivity of 4.9 to 10.1 by axis.", "Each charge's spin was chosen at a k-point that splits degenerate levels, and in PBEsol unless another came close there, so a higher one may be the true one. Only its likeliest places were calculated, so a lower one may have been missed. Only the nearest neighbours are listed, so longer bonds may be left out.", "The remaining notes are on the crystal's structure and ground state.", "A real form can lie above another if it is made at high pressure or temperature. DFT can also misrank two forms, as r²SCAN puts rutile above anatase, and hcp Co above bcc.", "The gap in r²SCAN is typically 20 to 30% too narrow, by our tests."], "caution": "Some of these results are doubtful; see the notes after them.", "structure": {"cell": {"a": 4.387, "b": 7.013, "c": 6.562, "beta": 95.62}, "sites": [["Y", "2e", 0.0397, 0.25, 0.1326], ["Se", "2e", 0.8175, 0.25, 0.6486], ["O", "2e", 0.0777, 0.25, 0.4796], ["O", "4f", 0.0564, 0.574, 0.1806], ["F", "2e", 0.5392, 0.25, 0.1412]], "relaxed_in": "r²SCAN", "starting_structure": "a calculated one from the Materials Project"}, "values": {"stable_charges": null, "transition_levels": null, "formation_energy_with_fermi_level_at_valence_band_top_eV": null, "formation_energy_with_fermi_level_in_mid_gap_eV": null}, "ground_state": {"method": "r²SCAN", "program": "our DFT code", "energy_above_hull_meV_per_atom": 11, "magnetic_order": "none"}, "notes_on_the_results": {"notes": ["The band edges are HSE06's, by our DFT code, 5.5 eV apart. Aligned by the mean electrostatic potential, HSE06's valence-band top lies 0.60 eV below r²SCAN's, and its conduction-band bottom 0.46 eV above r²SCAN's, whose gap is 4.44 eV with the supercell's settings. Unless it is said below, a deep level stays put while those edges move, so its depth changes by that edge's shift.", "The defect's levels aren't settled, since at a charge of +1 the whole cell rearranged. Started from the same rearrangement, the perfect supercell gains nothing that matters in PBEsol, so the rearrangement is the defect's own, and reaches too far for this cell.", "The study goes on without counting those runs of the defect, so none of the numbers below is settled. That leaves no calculated state at a charge of +1, though one there may be stable. It may lie far lower, so any formation energy below may be far too high, and any charge beyond those that were calculated is a guess. As the Fermi level rises through the gap, the defect's charge goes from +3 to +2, then +1, then 0. (+3/+2) lies 2.36 eV above the valence-band top and 3.14 eV below the conduction-band bottom. (+2/+1) isn't settled: at a charge of +1, a state that holds its electron may be missing. (+1/0) isn't settled: at a charge of +1, a state that holds its electron may be missing. It isn't known whether the defect can turn negative.", "At a charge of +3, it has 6 O at 2.28 to 2.44 Å and 1 F at 2.29 Å, and 2 O atoms have moved 0.8 to 1.0 Å off their sites. At a charge of +2, with one unpaired electron and 61% of the atoms' spin on one Se, it has 6 O at 2.12 to 2.57 Å and 1 F at 2.36 Å, and 2 O atoms have moved 0.7 to 0.9 Å off their sites.", "Formation energy, not settled: 4.99 eV with the Fermi level in mid-gap (−2.87 eV at the valence-band top and 9.99 eV or less at the conduction-band bottom), under the conditions of growth that favour the defect most, with a chemical potential, counted from the element at 0 K, of −7.94 eV for Y, in equilibrium with elemental Se, solid YF₃ from the Materials Project, solid Y₃(SeO₃)₄F (structure by analogy) and solid Y₃O₂F₅ (structure by analogy). Under the conditions that favour it least, it costs 1.42 eV more. Where the energy is below zero, the defect would form until it had moved the Fermi level. These energies put the crystal 11 meV per atom above its competing phases of other formulas, which is within the functional's error, so it is taken as level with them, which narrows the chemical potentials' range or fixes them.", "At a charge of +3 the defect can capture an electron from the conduction-band bottom, which frees 3.14 eV. Its luminescence isn't settled, since its levels aren't, so these numbers are only for information. The atoms then move, by 6.7 amu^½ Å in mass-weighted distance, and give 1.94 eV to phonons, so the emission peaks at 1.20 eV. Of that relaxation, 0.43 eV is the correction for the cell's size, mostly for the ions' polarisation beyond it. The motion and its forces are only those within the cell. By the forces that set off that motion, the phonons' mean energy is 33 meV, and so the Huang–Rhys factor is 58. That makes the band 0.60 eV wide at half its height in the cold, and 0.79 eV at 300 K. The two states' parabolas cross 0.18 eV up, which is the classical barrier to capture without light. Any error in HSE06's gap passes into these energies.", "At a charge of +3 and +1 at least one starting structure didn't settle, or rearranged the whole cell, and is left out.", "These further numbers aren't settled. A state at a charge of +1 isn't counted, since the whole cell rearranged. If it is counted, then by r²SCAN's own states, at +3, +2 and +1, the metastable (+2/+1) lies 1.36 eV above the valence-band top, and (+3/+1) lies 1.86 eV above the valence-band top. The formation energy in mid-gap is then 3.60 eV, under the conditions of growth that favour the defect most.", "The remaining notes are on the crystal's structure and ground state.", "Another structure of this formula, one from the Materials Project in space group P2_1/c, lies 7 meV per atom below the crystal."]}, "run_times": {"this_property": ["Our DFT code, r²SCAN single point (12 atoms, 48 k-points): 6 s on 4 vCPUs (Intel Xeon 6975P-C).", "Our DFT code, HSE06 single point with band energies (12 atoms, 24 k-points, bands at 3 k-points): 42 s on 16 vCPUs (Intel Xeon).", "Our DFT code, r²SCAN single point with band energies (12 atoms, 84 k-points, bands at 4 k-points): 10 s on 4 vCPUs (Intel Xeon 6975P-C).", "Our DFT code, r²SCAN DFPT Γ-point phonons, permittivity and Born charges with their ground state (12 atoms, 48 k-points, further k-points of its own for the field's response): 40 s on 4 vCPUs (AMD EPYC 9R45).", "pydefect, finite-size charge corrections, 11 runs: 2 s each on 4 vCPUs (Intel Xeon), summing to 22 s.", "Its runs, timed or not, include those on the perfect crystal, and any on an element, but not those behind its hull of competing phases."]}}